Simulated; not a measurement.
{"formula": "Sr2IrPtSn4", "space_group": "Amm2", "property": "optical response and colour of a metal", "method": {"name": "r²SCAN", "program": "dft", "known_error": "In our tests on 21 metals, its reflectance near 633 nm missed the measured one by 4 percentage points in the median, but by 19 to 28 in copper, TiN and AuAl₂, and in an earlier test by 38 in VN."}, "notes": ["The spectrum is that of independent particles, without local fields or spin–orbit coupling. The free electrons' damping isn't calculated, but taken as 0.1 eV. The transitions between bands are smeared by 0.1 eV, and their lifetimes, which would smooth peaks and dips, are left out.", "A reflectance is a flat surface's at normal incidence, and the colour is that of its mirror reflection in daylight. They and ε are means over polarisations. The film is free-standing and has that mean ε, and the sunlight is AM1.5G. The sphere is far smaller than the wavelength, and a value for a range is a mean over photon energy.", "The lowest plasmon is taken as the first energy at which ε₁ rises through zero with an ε₂ under 2, or under 5 if that zero is sharp. The strongest peak of energy loss can lie far higher. Over 8 eV ε₁ often grazes zero, so the plasmon can be many eV wide, and another zero could have counted. Its energy hasn't been tested against measurement."], "values": {"unscreened_plasma_energy_of_free_electrons_eV": 4.31, "least_unscreened_plasma_energy_over_polarisations_eV": 3.7, "polarisation_of_plasmon_and_onset": "along a", "lowest_plasmon_eV": 13.09, "interband_onset_eV": null, "reflectance_percent": {"450 nm": 43, "550 nm": 45, "633 nm": 44, "650 nm": 44}, "permittivity_at_633_nm": {"ε1": 2.8, "ε2": 13}, "interband_ε2": {"0.5 eV": 35, "0.75 eV": 27, "1 eV": 25, "1.25 eV": 16, "1.5 eV": 13, "2 eV": 13, "3 eV": 13, "5 eV": 7.6}, "colour_CIELAB": {"L*": 72, "a*": 0, "b*": 1, "C*": 1}, "sunlight_absorbed_by_an_opaque_piece_percent": 47, "daylight_through_a_10_nm_film_percent": 33, "width_of_hyperbolic_range_eV": 0.0, "absorption_of_a_small_sphere_in_water_um2_per_um3": {"400 to 700 nm": 18, "700 to 1350 nm": 8.6}, "mean_interband_ε2_from_800_to_2500_nm": 23}, "structure": {"cell": {"a": 7.682, "b": 4.379, "c": 11.795}, "sites": [["Sr", "2a", 0, 0, 0], ["Sr", "2b", 0.5, 0, 0.1202], ["Ir", "2a", 0, 0, 0.2726], ["Pt", "2b", 0.5, 0, 0.8462], ["Sn", "4c", 0.1983, 0, 0.7151], ["Sn", "4c", 0.2955, 0, 0.4049]], "relaxed_in": "r²SCAN", "starting_structure": "a calculated one from the Open Quantum Materials Database"}, "ground_state": {"method": "r²SCAN", "program": "dft", "energy_above_hull_meV_per_atom": 9, "magnetic_order": "none"}, "notes_on_the_results": {"notes": ["The free electrons' plasma energy is 4.31 eV (4.7 along a, 4.5 along b and 3.7 along c). The plasmon is given for light polarised along a, where the crystal conducts best. That polarisation's ε₁ first rises through zero at 1.52 eV, but with an ε₂ of 9.0 that is too damped to count as a plasmon. The lowest zero that is sharp, or has little loss, is the plasmon at 13.09 eV.", "For light polarised along a, the ε₂ of the transitions between bands is already over 1 at 0.3 eV, the lowest energy that is looked at, so no onset is given. A clear window, in which it stays under 1 just above the plasmon, is looked for only where the plasmon lies under 5 eV.", "At 633 nm, depending on the polarisation, it reflects 42% along a, 45% along b and 45% along c, a contrast of 4 points by the unrounded values.", "The absorption of a small sphere of it in water has no strong, clear peak between 0.5 and 5 eV, but rises to 64 μm² per μm³ by 5 eV. The sphere's plasmon needs ε₁ near −3.5 and a small ε₂.", "From 3.14 eV to 5.26 eV, ε₁ is negative for one polarisation and positive for another, and that is the widest of several such stretches. But to count as hyperbolic it has to be larger in size than ε₂ in both, and no such range is 0.05 eV wide. Within that stretch it comes nearest at 4.80 eV, where ε is −2.7 + 7.5i along a, −0.89 + 9.3i along b and 1.4 + 6.6i along c."]}, "run_times": {"this_property": ["r²SCAN single point with independent-particle optics (8 atoms, 288 k-points, 76 empty bands, k·p interpolation between the k-points): 44 min on 4 vCPUs (AMD EPYC)."]}}